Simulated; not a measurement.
{"material": "amorphous Si₄₃H₃₆N₂₁ at 2.066 g/cm³", "nominal_atomic_percent": {"H": 36.0, "N": 21.0, "Si": 43.0}, "how_its_cells_were_made": "Learned potentials (NEPs) cooled 6 melts of about 133 atoms (starting temperature 2800 to 3300 K) at 6.1 to 120 K/ps, at the stated density. Of several coolings of each, the amorphous one of lowest energy was annealed by the learned potential PET-MAD. The amorphous ones were 4 from NEP89 and 2 from the NEP fitted to PBEsol. VASP, in r²SCAN+rVV10 without spin, then relaxed each glass's atoms at 0 K. Springs hindered gas molecules from forming while it was hot. The density is an input. So fast a quench leaves far more dangling bonds than a real film has, and the composition may really crystallise or unmix.", "cell": "Number 6 of 6. One cell's values scatter about the glass's.", "atoms_in_the_cell": {"H": 48, "N": 28, "Si": 57}, "structure": {"method": "A learned potential's quench, last relaxed in r²SCAN+rVV10 by our DFT code.", "cubic_cell_side_angstrom": 11.795, "positions_angstrom": {"H": [[10.63, 5.94, 6.71], [3.06, 3.73, 1.86], [10.27, 7.3, 8.49], [10.27, 8.73, 11.6], [9.94, 0.34, 3.95], [7.1, 8.18, 3.72], [6.8, 1.64, 1.51], [4.69, 0.97, 0.24], [11.48, 10.27, 8.86], [5.66, 3.96, 1.89], [2.08, 2.49, 0.42], [0.57, 6.91, 7.18], [10.16, 3.24, 9.78], [9.5, 6.68, 0.34], [3.92, 2.89, 10.8], [3.67, 5.01, 0.02], [8.88, 7.94, 10.35], [8.02, 0.26, 5.21], [8.2, 10.0, 0.15], [11.44, 9.01, 3.68], [7.16, 2.02, 7.07], [0.48, 9.25, 6.98], [4.21, 4.22, 3.68], [6.12, 2.49, 5.53], [8.97, 8.77, 5.14], [5.26, 6.36, 1.63], [8.39, 8.75, 8.12], [1.71, 10.12, 5.71], [8.86, 0.92, 2.07], [4.37, 4.67, 9.51], [6.64, 8.11, 9.79], [3.15, 1.62, 1.85], [6.54, 11.34, 1.23], [6.67, 4.62, 5.47], [7.48, 7.87, 0.94], [7.41, 6.95, 5.53], [10.5, 10.16, 4.99], [9.4, 10.39, 9.96], [0.57, 1.38, 3.04], [10.31, 2.13, 3.47], [4.96, 2.72, 7.6], [8.33, 2.55, 4.84], [4.29, 7.67, 5.08], [6.45, 8.78, 6.92], [0.69, 5.09, 5.77], [6.39, 2.64, 3.58], [11.11, 5.4, 9.47], [6.05, 6.04, 8.91]], "N": [[6.27, 11.31, 7.6], [9.39, 7.75, 2.74], [9.1, 1.03, 10.86], [4.64, 9.67, 9.23], [6.18, 10.3, 4.81], [4.26, 7.16, 10.46], [5.61, 9.25, 0.03], [0.91, 3.94, 3.54], [1.58, 6.39, 10.52], [7.76, 5.51, 1.9], [2.64, 7.97, 8.32], [2.33, 5.04, 7.74], [0.17, 6.56, 3.4], [1.46, 0.87, 10.33], [6.63, 11.36, 10.39], [2.22, 10.87, 8.31], [11.37, 2.63, 0.13], [2.29, 2.1, 7.99], [6.48, 2.3, 10.63], [8.36, 10.44, 3.14], [8.63, 3.59, 0.1], [7.96, 4.2, 9.17], [10.5, 4.71, 1.92], [1.21, 3.67, 10.0], [4.27, 0.67, 9.47], [10.13, 4.41, 4.62], [4.09, 9.83, 6.55], [6.2, 5.06, 11.35]], "Si": [[8.85, 4.18, 1.77], [0.6, 10.54, 7.7], [7.24, 11.44, 4.08], [6.8, 10.48, 0.07], [7.43, 5.76, 8.46], [8.54, 6.99, 1.43], [2.64, 8.64, 1.75], [4.83, 1.72, 10.77], [6.16, 5.22, 1.31], [9.24, 3.1, 3.82], [11.31, 4.96, 3.47], [4.99, 8.81, 1.58], [11.17, 11.42, 4.62], [0.55, 11.34, 11.05], [3.8, 4.5, 5.1], [5.31, 8.48, 10.3], [10.19, 11.65, 9.99], [0.44, 5.24, 10.45], [1.56, 2.01, 6.35], [2.57, 7.56, 10.04], [7.5, 0.76, 7.76], [8.87, 7.59, 8.91], [11.61, 10.97, 1.43], [9.31, 3.4, 8.33], [1.12, 2.36, 11.11], [7.26, 3.84, 10.76], [1.95, 6.71, 3.06], [7.51, 1.01, 10.09], [5.34, 9.1, 3.75], [3.14, 6.72, 5.19], [3.3, 1.09, 5.13], [2.03, 3.7, 8.54], [1.7, 9.26, 11.41], [5.81, 10.04, 6.48], [3.41, 10.36, 3.08], [2.03, 6.66, 7.28], [9.82, 2.53, 11.27], [8.47, 8.8, 3.74], [4.58, 5.48, 10.74], [11.54, 0.64, 6.59], [1.13, 11.77, 3.19], [11.7, 4.36, 0.73], [7.51, 5.61, 6.17], [1.53, 4.02, 5.18], [9.77, 1.0, 7.95], [2.59, 0.66, 9.0], [1.85, 4.51, 2.15], [11.5, 8.75, 0.64], [11.12, 7.9, 2.76], [4.78, 2.65, 6.13], [9.71, 4.88, 6.24], [6.19, 1.38, 2.83], [3.07, 10.59, 5.36], [3.89, 0.85, 2.88], [9.56, 11.45, 2.43], [5.42, 11.19, 9.15], [3.35, 9.5, 8.07]]}}, "density": {"method": "It's an input.", "g_per_cm3": 2.07}, "pressure": {"method": "The static pressure at that density, in r²SCAN+rVV10 by our DFT code.", "known_error": "It was within 1.5 GPa of VASP's in 19 films. It depends on the quench, and isn't a prediction of a deposited film's stress.", "gpa": 1.4}, "thermal_conductivity": {"method": "Calculated by the harmonic theory of Allen and Feldman, in r²SCAN+rVV10 without spin, by our plane-wave PAW DFT code. That relaxed the cell's atoms again at its volume, to 0.003 eV/Å, and found its force constants by perturbation theory, at 500 eV and the k-point (¼, ¼, ¼). They were interpolated to 4×4×4 wavevectors, with the long-ranged forces of the Born charges. A mode's diffusivity sums its couplings to the others by the heat flux, and we gave that sum's delta function a Gaussian's standard deviation of 1.4 meV, which is four spacings of the lower half of the modes. The modes have Bose–Einstein statistics, and the structure is frozen at every temperature. Anharmonicity, the long free paths of sound waves, any electrons' heat and a film's interfaces are left out.", "known_error": "It failed its check, and can read far too low. For 17 films of silicon nitride, silicon and carbon at room temperature, it gave a median 0.7 of the measured value, and 0.4 to 1.0 for eight in ten. It told them apart no better than one constant does. Hydrogenated silicon came out at a third of the measured value, and a bulk diamond-like carbon at under a tenth. Three carbon films read 0.8 to 1.5 at room temperature, and 0.4 to 0.9 at 100 K.", "at_300_k_w_per_m_k": 0.607, "along_x_y_and_z_at_300_k_w_per_m_k": [0.609, 0.607, 0.605], "by_temperature_w_per_m_k": {"100 K": 0.309, "150 K": 0.424, "200 K": 0.504, "250 K": 0.563, "300 K": 0.607, "400 K": 0.666, "500 K": 0.701, "600 K": 0.724}}, "dielectric_response": {"method": "Perturbation theory in r²SCAN+rVV10 by our DFT code, on a shifted 2×2×2 mesh, with the ions' part from the harmonic modes at Γ. One soft mode can dominate that part in a cell.", "known_error": "These weren't checked against measurements, and defect levels in a quenched cell's gap can inflate them. In 16 cells the electronic constant was a median 7% above that of a method in VASP, and the static one 11%.", "electronic_dielectric_constant": 6.11, "static_dielectric_constant": 9.05, "mean_born_charges_e": {"H": -0.5, "N": -2.72, "Si": 1.76}}, "run_times": ["r²SCAN+rVV10 relaxation, perturbation theory with a field and Allen–Feldman sums in our DFT code (133 atoms): 1,776 s on 16 vCPUs (AMD EPYC)."]}